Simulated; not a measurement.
{"title": "H₂O(g) → OH* + H*, at an atom of a step's edge and a top atom bonded to it (bare Si and bare C) on otherwise H-covered 4H-SiC(000-1) with bilayer steps", "sort": "dissociative adsorption", "process": "epitaxy on 4H-SiC from the vapour, or its doping, pretreatment or contamination", "equation": "H₂O(g) → OH* + H*", "surface": "H-covered 4H-SiC(000-1) with bilayer steps: the face that ends in C, with a strip of the top bilayer, four zigzag chains wide, that runs along ⟨11-20⟩ and repeats every eight. The slab is two atomic layers thinner between the strips. The site is at the edge that ends in atoms with one dangling bond each. At the other edge, a top atom of Si is bonded to the lower terrace, and one of C bears two H. The terraces are far narrower than an off-axis wafer's, and only one of the polytype's two sorts of bilayer is on top. Each dangling bond bears H, except at the reacting site. The site is an atom of a step's edge and a top atom bonded to it (Si and C), which are bare. What it costs to uncover a site isn't counted. In the equation, * marks a group on the surface.", "molecules": ["water"], "series": [{"series": "dissociative adsorption, as the site changes (reaction: H₂O(g) → OH* + H*; crystal: 4H-SiC; face: (000-1) with bilayer steps; cover of the other sites: H)", "what_changes": "the site", "here": "at an atom of a step's edge and a top atom bonded to it (bare Si and bare C)"}, {"series": "dissociative adsorption, as the reaction changes (crystal: 4H-SiC; face: (000-1) with bilayer steps; cover of the other sites: H; at an atom of a step's edge and a top atom bonded to it (bare Si and bare C))", "what_changes": "the reaction", "here": "H₂O(g) → OH* + H*"}, {"series": "dissociative adsorption, as the face changes (reaction: H₂O(g) → OH* + H*; crystal: 4H-SiC; cover of the other sites: H; site: an atom of a step's edge and a top atom bonded to it)", "what_changes": "the face", "here": "(000-1) with bilayer steps, at an atom of a step's edge and a top atom bonded to it (bare Si and bare C)"}], "method": {"slab": "The slab has 6 atomic layers, and was built at the bulk's r²SCAN+rVV10 lattice constants. Its lowest two layers are held, as is the underside's ending of H. The top's reconstruction and cover were chosen, and weren't tested against others. For this record DFT relaxed all but the 96 held atoms of the slab's 230 (Si₈₀C₈₀H₇₀), in a periodic cell of 12.30 by 21.30 Å at 90° (2.62 nm²) that is 20 Å high.", "dft": "Plane-wave PAW DFT in our DFT code, with a cutoff of 540 eV (around which the plane waves fade out), the single k-point (0.25, 0.25), Gaussian smearing of 0.02 eV and a dipole correction. Each gas is one molecule in a box, at the same cutoff. Structures were converged on r²SCAN+rVV10's own forces, to 0.03 eV/Å unless a doubt says otherwise, by our optimiser, in which a learned potential only chooses the next point. Each energy is then a single point with a search for lower electronic states, magnetic ones included. The values in HSE06-D3(BJ), rev-vdW-DF2, RPBE and ωB97M-V are such single points on r²SCAN+rVV10's structures, and not those methods' own minima or saddles. RPBE has no dispersion term, so can put a state that dispersion binds, as it does a large adsorbed molecule, far too high.", "search": "Paths were searched with the potential PET-MAD (PET-MAD-S 1.6, learned from r²SCAN without spin), with D3(BJ) added. From 2 choices of reacting atoms it relaxed 105 poses with the bonds half made, tried to climb from 16 of them to saddles, and drove the bonds from 10 other starts, and found 15 paths, repeats included. The choices were of these sorts: OH goes to the Si atom and H to the C atom; OH goes to the C atom and H to the Si atom. One of the lowest paths was then tried in DFT. Each saddle has a negative curvature in DFT, and was followed down on both sides. A lower path, or another reaction altogether, may exist. Any barrier between the gas and the path's start wasn't searched for in DFT.", "zero_point_terms": "They are harmonic, from the vibrations of 13 atoms at and around the reacting bonds, with all the others held. Each is for r²SCAN+rVV10's own states, and needn't suit a method whose value is between others.", "warnings": "The optimiser's points go through the program's interface for dynamics, which can warn of a trajectory's energy whenever the search jumps to an unrelated structure. A real change of electronic state at a given structure shows against its single point, and is then listed as a doubt."}, "known_errors": ["This sort of step missed our check against measurements. Against 3 measured activation energies of hydrides' and HCl's sticking on Si(001) and Ge(001), with zero-point terms added and the lowest of our mechanisms for each, r²SCAN+rVV10 was off by 0.33 eV on average (98% of their mean size), and too low in each. On the same structures the error was 0.26 eV (77%) in HSE06-D3(BJ), 0.21 eV (62%) in rev-vdW-DF2, 0.19 eV (57%) in RPBE. An apparent activation energy of sticking is only a rough measure of the saddle's energy from the gas.", "In 94 random steps of this kind, a second search with two to four times the tries found a path more than 0.1 eV lower, or one with no barrier, in 6, where barriers averaged 1.0 eV. Six slower ones hadn't ended, and neither search can find a mechanism that wasn't among its routes.", "On our structures, mostly of non-metals, VASP's single points repeated 133 of r²SCAN+rVV10's barriers to 0.008 eV on average (1% of their mean size), and 159 reaction energies to 0.012 eV (1%). A finer k-mesh moved such values by under 0.01 eV on average (under 1%), and by 0.17 eV at most.", "Energies are electronic ones, extrapolated to no smearing, with no zero-point, thermal or entropy terms and no spin–orbit coupling. They hold for this slab and coverage, and the slab's size wasn't varied for this case."], "reacting_bonds": {"site_and_mechanism": "OH goes to the Si atom and H to the C atom", "bonds_to_form": ["O231–Si19", "H232–C2"], "bonds_to_break": ["O231–H232"]}, "outcome": "One saddle was found on the path.", "values": [{"quantity": "barrier", "definition": "The energy of the saddle less that of the adsorbed complex. The path itself starts 0.04 eV above the latter, and no barrier between those two was calculated.", "eV": {"r²SCAN+rVV10": 0.14, "HSE06-D3(BJ)": 0.15, "rev-vdW-DF2": 0.1, "RPBE": 0.06, "ωB97M-V": 0.2}, "agreement": "The slab's 4 methods with dispersion span 0.10 eV, or 71% of r²SCAN+rVV10's value.", "zero_point_term_to_add_eV": {"r²SCAN+rVV10": -0.1}}, {"quantity": "saddle's energy from the gas", "definition": "The energy of the saddle less that of the reactants apart. It's negative where the saddle lies below the gas's level.", "eV": {"r²SCAN+rVV10": -0.86, "HSE06-D3(BJ)": -0.83, "rev-vdW-DF2": -0.72, "RPBE": -0.25, "ωB97M-V": -0.83}, "agreement": "The slab's 4 methods with dispersion agree on the sign, and span 0.14 eV, or 16% of r²SCAN+rVV10's value. RPBE, without dispersion, has the same sign as r²SCAN+rVV10.", "zero_point_term_to_add_eV": {"r²SCAN+rVV10": 0.02}}, {"quantity": "reverse barrier", "definition": "The energy of the saddle less that of the path's end.", "eV": {"r²SCAN+rVV10": 3.02, "HSE06-D3(BJ)": 2.99, "rev-vdW-DF2": 2.89, "RPBE": 2.86, "ωB97M-V": 3.13}, "agreement": "The slab's 4 methods with dispersion span 0.24 eV, or 8% of r²SCAN+rVV10's value.", "zero_point_term_to_add_eV": {"r²SCAN+rVV10": -0.09}}, {"quantity": "adsorption energy", "definition": "The energy of the adsorbed complex less that of the reactants apart. It's negative where the gas binds. In that state Si19–O231 formed already, though none of the step's bonds has parted. Only places near the reacting sites were searched.", "eV": {"r²SCAN+rVV10": -1.0, "HSE06-D3(BJ)": -0.98, "rev-vdW-DF2": -0.83, "RPBE": -0.31, "ωB97M-V": -1.03}, "agreement": "The slab's 4 methods with dispersion agree on the sign, and span 0.20 eV, or 20% of r²SCAN+rVV10's value. RPBE, without dispersion, has the same sign as r²SCAN+rVV10.", "zero_point_term_to_add_eV": {"r²SCAN+rVV10": 0.12}}, {"quantity": "reaction energy", "definition": "The energy of the path's end less that of the reactants apart. It's negative where the step releases energy. The product is the minimum in which this path ends, and may not be the lowest.", "eV": {"r²SCAN+rVV10": -3.88, "HSE06-D3(BJ)": -3.83, "rev-vdW-DF2": -3.62, "RPBE": -3.1, "ωB97M-V": -3.95}, "agreement": "The slab's 4 methods with dispersion agree on the sign, and span 0.33 eV, or 9% of r²SCAN+rVV10's value. RPBE, without dispersion, has the same sign as r²SCAN+rVV10.", "zero_point_term_to_add_eV": {"r²SCAN+rVV10": 0.11}}], "rate_constants": {"about": "log₁₀ of rates in s⁻¹ over one saddle at one site, by harmonic transition-state theory. Each takes its method's energies, and r²SCAN+rVV10's quantum vibrations of the atoms that the zero-point terms cover, with those under 50 cm⁻¹ raised to that. The spread is that of the methods with dispersion. It isn't the whole error, since tunnelling, other paths, anharmonic motion and the other atoms' entropy are left out. None is given where a barrier is too low for the theory, or from a molecule that the method binds by under 3kT. They haven't been checked against measurements, and aren't rates of growth or etching.", "tables": [{"of": "From the gas over the saddle. It's for a free site and an ideal gas at 1 Torr, and holds while adsorbed molecules mostly desorb again. None is given where they would mostly fill the site.", "rates": [{"celsius": 1100, "log10_per_second": {"r²SCAN+rVV10": null, "HSE06-D3(BJ)": null, "rev-vdW-DF2": 4.7, "RPBE": 3.0, "ωB97M-V": null}}, {"celsius": 1350, "log10_per_second": {"r²SCAN+rVV10": null, "HSE06-D3(BJ)": 4.7, "rev-vdW-DF2": 4.4, "RPBE": 2.9, "ωB97M-V": 4.7}}, {"celsius": 1600, "log10_per_second": {"r²SCAN+rVV10": 4.6, "HSE06-D3(BJ)": 4.5, "rev-vdW-DF2": 4.2, "RPBE": 2.9, "ωB97M-V": 4.5}, "spread_in_decades": 0.4}]}, {"of": "From the adsorbed complex over the saddle. The molecule can desorb instead, so this doesn't rank gases by how readily they react.", "rates": [{"celsius": 1100, "log10_per_second": {"r²SCAN+rVV10": null, "HSE06-D3(BJ)": null, "rev-vdW-DF2": null, "RPBE": null, "ωB97M-V": 12.4}}, {"celsius": 1350, "log10_per_second": {"r²SCAN+rVV10": null, "HSE06-D3(BJ)": 12.6, "rev-vdW-DF2": null, "RPBE": null, "ωB97M-V": 12.5}}, {"celsius": 1600, "log10_per_second": {"r²SCAN+rVV10": 12.7, "HSE06-D3(BJ)": 12.6, "rev-vdW-DF2": null, "RPBE": null, "ωB97M-V": 12.5}}]}, {"of": "Backwards from the path's end over the saddle.", "rates": [{"celsius": 1100, "log10_per_second": {"r²SCAN+rVV10": 2.3, "HSE06-D3(BJ)": 2.4, "rev-vdW-DF2": 2.8, "RPBE": 2.9, "ωB97M-V": 1.9}, "spread_in_decades": 0.9}, {"celsius": 1350, "log10_per_second": {"r²SCAN+rVV10": 4.0, "HSE06-D3(BJ)": 4.1, "rev-vdW-DF2": 4.4, "RPBE": 4.5, "ωB97M-V": 3.7}, "spread_in_decades": 0.7}, {"celsius": 1600, "log10_per_second": {"r²SCAN+rVV10": 5.2, "HSE06-D3(BJ)": 5.3, "rev-vdW-DF2": 5.6, "RPBE": 5.7, "ωB97M-V": 4.9}, "spread_in_decades": 0.7}]}]}, "states": {"about": "All of these are r²SCAN+rVV10's, unless a key names another method. An atom's number is its place in the cell, and a bonded neighbour is any atom within about 1.3 times the sum of the covalent radii, which at a saddle can be a mere contact. Energies count from the surface before the step, with any arriving gas far away. An imaginary wavenumber is from DFT's curvature along a direction that the optimiser's model gave, so its size is a lower limit. Stiff vibrations are the harmonic ones above 1300 cm⁻¹, of the atoms around the reacting bonds alone. A slab's gap and edges are those of the whole thin slab at its k-points, surface states and underside included, so they aren't the material's own. Those points omit Γ, so they can overstate even the slab's gap, and serve only to compare states. Where a molecule has no bound empty level, its LUMO is a state of its box. The dipole is the whole cell's, and is positive where its positive end is on top.", "in_order": [{"state": "the surface before the step", "is": "a minimum", "stiff_vibrations_per_cm": [2123, 3048], "bonded_neighbours_Å": {"C2": "Si19 1.74, Si18 1.82, Si22 1.85", "Si19": "C2 1.74, C3 1.83, C47 1.83"}, "bader_charges_e": {"C2": -2.78, "Si19": 2.72}, "gap_eV": {"r²SCAN+rVV10": 2.13, "HSE06-D3(BJ)": 2.8}, "band_edges_from_the_vacuum_eV": {"r²SCAN+rVV10": {"highest_filled": -4.41, "lowest_empty": -2.27}, "HSE06-D3(BJ)": {"highest_filled": -4.8, "lowest_empty": -2.0}}, "dipole_e_Å": 2.28}, {"state": "the arriving gas", "is": "a molecule of H₂O", "lengths_Å": {"O231–H232": 0.96}, "stiff_vibrations_per_cm": [1642, 3812, 3915], "bonded_neighbours_Å": {"O231": "H232 0.96, H233 0.96", "H232": "O231 0.96"}, "bader_charges_e": {"O231": -1.14, "H232": 0.57}, "homo_lumo_gap_eV": {"r²SCAN+rVV10": 7.22, "HSE06-D3(BJ)": 7.97}}, {"state": "the adsorbed complex", "is": "a minimum off the path, the lowest that was found with the gas whole, which may lie at another site", "energy_eV": -1.0, "lengths_Å": {"O231–H232": 0.98, "O231–Si19": 1.91, "H232–Si19": 2.33}, "stiff_vibrations_per_cm": [1564, 1959, 3025, 3500, 3615], "bonded_neighbours_Å": {"Si19": "C2 1.76, C3 1.84, C47 1.87, O231 1.91", "O231": "H233 0.97, H232 0.98, Si19 1.91", "H232": "O231 0.98"}, "bader_charges_e": {"Si19": 2.95, "O231": -1.3, "H232": 0.64, "sum over the atoms from the gas": -0.04}, "gap_eV": {"r²SCAN+rVV10": 2.81, "HSE06-D3(BJ)": 3.38}, "dipole_e_Å": 2.38}, {"state": "the path's start", "is": "a minimum", "energy_eV": -0.97, "lengths_Å": {"O231–Si19": 1.95, "H232–C2": 2.56, "O231–H232": 0.98}}, {"state": "the saddle", "is": "a saddle", "energy_eV": -0.86, "lengths_Å": {"O231–Si19": 1.87, "H232–C2": 1.74, "O231–H232": 1.1}, "angles_deg": {"H232–O231–Si19": 76, "O231–H232–C2": 125}, "imaginary_wavenumber_per_cm": 691, "stiff_vibrations_per_cm": [1363, 1982, 2106, 3009, 3746], "bonded_neighbours_Å": {"C2": "Si19 1.79, Si18 1.83, Si22 1.85", "Si19": "C2 1.79, C47 1.84, C3 1.84, O231 1.87", "O231": "H233 0.97, H232 1.10, Si19 1.87", "H232": "O231 1.10"}, "bader_charges_e": {"C2": -2.77, "Si19": 2.96, "O231": -1.31, "H232": 0.56, "sum over the atoms from the gas": -0.15}, "gap_eV": {"r²SCAN+rVV10": 3.25, "HSE06-D3(BJ)": 3.84}, "dipole_e_Å": 2.58}, {"state": "the path's end", "is": "a minimum", "energy_eV": -3.88, "lengths_Å": {"O231–Si19": 1.67, "H232–C2": 1.1, "O231–H232": 2.97}, "stiff_vibrations_per_cm": [2153, 3003, 3007, 3833], "bonded_neighbours_Å": {"C2": "H232 1.10, Si19 1.85, Si18 1.87, Si22 1.88", "Si19": "O231 1.67, C2 1.85, C3 1.86, C47 1.88", "O231": "H233 0.96, Si19 1.67", "H232": "C2 1.10"}, "bader_charges_e": {"C2": -2.2, "Si19": 3.03, "O231": -1.43, "H232": 0.01, "sum over the atoms from the gas": -0.84}, "gap_eV": {"r²SCAN+rVV10": 3.29, "HSE06-D3(BJ)": 3.9}, "dipole_e_Å": 2.49}]}, "structures": {"about": "Positions in Å of the reacting groups and the atoms that hold them, with the vacuum along +z. The slab is periodic in its plane, so two bonded atoms may be printed a cell apart. The minima and saddles are r²SCAN+rVV10's.", "the path's start": "C2 4.61 9.74 13.16; C3 7.69 9.76 13.11; Si18 3.12 8.90 12.54; Si19 6.09 9.09 12.47; Si22 4.60 11.47 12.57; C47 6.16 8.87 10.64; O231 6.13 7.35 13.34; H232 5.53 7.54 14.09; H233 7.02 7.16 13.69", "the saddle": "C2 4.61 9.72 13.15; C3 7.69 9.75 13.10; Si18 3.10 8.90 12.52; Si19 6.11 9.06 12.45; Si22 4.60 11.48 12.59; C47 6.16 8.86 10.62; O231 5.87 7.56 13.53; H232 5.21 8.31 13.98; H233 6.63 7.36 14.10", "the path's end": "C2 4.61 9.74 13.12; C3 7.69 9.75 13.12; Si18 3.07 8.87 12.51; Si19 6.15 8.88 12.54; Si22 4.61 11.52 12.52; C47 6.15 8.87 10.65; O231 6.11 7.37 13.24; H232 4.61 9.74 14.22; H233 6.98 7.03 13.48"}, "run_times": ["relaxations with the learned potential PET-MAD and D3(BJ) (230 atoms): 66 s on 8 vCPUs (AMD EPYC).", "search for the step's paths with the learned potential PET-MAD and D3(BJ) (233 atoms): 5,257 s on 16 vCPUs (AMD EPYC).", "r²SCAN+rVV10 relaxation in our DFT code, with the learned potential PET-MAD choosing the steps, 4 runs (230 to 233 atoms): 68 to 173 s each on 16 vCPUs (AMD EPYC, AMD EPYC 9755).", "r²SCAN+rVV10 single point in our DFT code, with a search for lower electronic states, 7 runs (230 to 233 atoms): 165 to 363 s each on 16 vCPUs (AMD EPYC, Intel Xeon).", "r²SCAN+rVV10 relaxation of a molecule in our DFT code, with the learned potential PET-MAD choosing the steps (3 atoms): 17 s on 8 vCPUs (AMD EPYC).", "r²SCAN+rVV10 single point of a molecule in our DFT code, with a search for lower electronic states (3 atoms): 13 s on 8 vCPUs (AMD EPYC).", "r²SCAN+rVV10 search for saddles and their ends in our DFT code, with the learned potential PET-MAD choosing the steps, 2 runs (233 atoms): 834 to 922 s each on 16 vCPUs (AMD EPYC, Intel Xeon).", "rev-vdW-DF2 single point of a molecule in our DFT code, with a search for lower electronic states (3 atoms): 9 s on 8 vCPUs (AMD EPYC).", "RPBE single point of a molecule in our DFT code, with a search for lower electronic states (3 atoms): 5 s on 8 vCPUs (AMD EPYC).", "HSE06-D3(BJ) single point of a molecule in our DFT code, with a search for lower electronic states (3 atoms): 10 s on 8 vCPUs (AMD EPYC).", "ωB97M-V single point of a molecule in our DFT code, with a search for lower electronic states (3 atoms): 30 s on 8 vCPUs (AMD EPYC).", "rev-vdW-DF2 single point in our DFT code, with a search for lower electronic states (230 atoms): 243 s on 16 vCPUs (AMD EPYC 9755).", "RPBE single point in our DFT code, with a search for lower electronic states (230 atoms): 163 s on 16 vCPUs (AMD EPYC 9755).", "HSE06-D3(BJ) single point in our DFT code, with a search for lower electronic states (230 atoms): 1,393 s on 16 vCPUs (Intel Xeon Platinum 8488C).", "a run of our DFT code that needed more memory, 2 runs (230 to 233 atoms): 1,805 to 2,027 s each on 16 vCPUs (AMD EPYC, Intel Xeon).", "ωB97M-V single point in our DFT code, with a search for lower electronic states (230 atoms): 5,139 s on 32 vCPUs (Intel Xeon).", "rev-vdW-DF2 single points on 3 structures in our DFT code, with a search for lower electronic states (233 atoms): 994 s on 16 vCPUs (Intel Xeon).", "RPBE single points on 3 structures in our DFT code, with a search for lower electronic states (233 atoms): 479 s on 16 vCPUs (Intel Xeon).", "HSE06-D3(BJ) single points on 3 structures in our DFT code, with a search for lower electronic states (233 atoms): 4,937 s on 16 vCPUs (AMD EPYC 9755).", "ωB97M-V single points on 3 structures in our DFT code, with a search for lower electronic states (233 atoms): 11,230 s on 32 vCPUs (Intel Xeon).", "r²SCAN+rVV10 force constants by finite differences in our DFT code, 4 runs (230 to 233 atoms): 728 to 1,891 s each on 16 vCPUs (AMD EPYC, Intel Xeon).", "r²SCAN+rVV10 force constants by finite differences in our DFT code (3 atoms): 33 s on 8 vCPUs (AMD EPYC)."]}